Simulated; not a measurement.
{"formula": "MgPd6Si4", "space_group": "P-6m2", "property": "optical response and colour of a metal", "method": {"name": "r²SCAN", "program": "dft", "known_error": "In our tests on 21 metals, its reflectance near 633 nm missed the measured one by 4 percentage points in the median, but by 19 to 28 in copper, TiN and AuAl₂, and in an earlier test by 38 in VN."}, "notes": ["The spectrum is that of independent particles, without local fields or spin–orbit coupling. The free electrons' damping isn't calculated, but taken as 0.1 eV. The transitions between bands are smeared by 0.1 eV, and their lifetimes, which would smooth peaks and dips, are left out.", "A reflectance is a flat surface's at normal incidence, and the colour is that of its mirror reflection in daylight. They and ε are means over polarisations. The film is free-standing and has that mean ε, and the sunlight is AM1.5G. The sphere is far smaller than the wavelength, and a value for a range is a mean over photon energy. The dip is the lowest clear local minimum from 390 to 750 nm, and its place is only rough.", "The lowest plasmon is taken as the first energy at which ε₁ rises through zero with an ε₂ under 2, or under 5 if that zero is sharp. The strongest peak of energy loss can lie far higher. Over 8 eV ε₁ often grazes zero, so the plasmon can be many eV wide, and another zero could have counted. Its energy hasn't been tested against measurement."], "values": {"unscreened_plasma_energy_of_free_electrons_eV": 4.14, "least_unscreened_plasma_energy_over_polarisations_eV": 3.99, "polarisation_of_plasmon_and_onset": "none, as they are those of the mean ε", "lowest_plasmon_eV": 17.76, "interband_onset_eV": null, "reflectance_percent": {"450 nm": 51, "550 nm": 47, "633 nm": 50, "650 nm": 52}, "permittivity_at_633_nm": {"ε1": -0.67, "ε2": 14}, "dip_in_reflectance": {"wavelength_nm": 510, "reflectance_percent": 47}, "interband_ε2": {"0.5 eV": 49, "0.75 eV": 40, "1 eV": 37, "1.25 eV": 34, "1.5 eV": 24, "2 eV": 14, "3 eV": 15, "5 eV": 6.8}, "plasmonic_quality_−ε1/ε2_at_633_nm": 0.05, "colour_CIELAB": {"L*": 75, "a*": 3, "b*": -3, "C*": 4}, "sunlight_absorbed_by_an_opaque_piece_percent": 41, "daylight_through_a_10_nm_film_percent": 28, "width_of_hyperbolic_range_eV": 0.0, "absorption_of_a_small_sphere_in_water_um2_per_um3": {"400 to 700 nm": 16, "700 to 1350 nm": 5.3}, "mean_interband_ε2_from_800_to_2500_nm": 36}, "structure": {"cell": {"a": 7.297, "c": 3.56}, "sites": [["Mg", "1a", 0, 0, 0], ["Pd", "3j", 0.5349, 0.4651, 0], ["Pd", "3k", 0.1933, 0.8067, 0.5], ["Si", "1c", "1/3", "2/3", 0], ["Si", "3k", 0.8142, 0.1858, 0.5]], "relaxed_in": "r²SCAN", "starting_structure": "a guess, made by putting other elements into another crystal's structure, and relaxing or resizing it with learned potentials"}, "ground_state": {"method": "r²SCAN", "program": "dft", "energy_above_hull_meV_per_atom": 15, "magnetic_order": "none"}, "notes_on_the_results": {"notes": ["The free electrons' plasma energy is 4.14 eV (4.0 across c and 4.4 along c). The mean ε₁ first rises through zero at 1.99 eV, but with an ε₂ of 15 that is too damped to count as a plasmon. The lowest zero that is sharp, or has little loss, is the plasmon at 17.76 eV.", "The mean ε₂ of the transitions between bands is already over 1 at 0.3 eV, the lowest energy that is looked at, so no onset is given. A clear window, in which it stays under 1 just above the plasmon, is looked for only where the plasmon lies under 5 eV.", "At 633 nm, by axis, ε is 0.89 + 16i across c and −3.8 + 10i along c. Depending on the polarisation, it reflects 50% across c and 52% along c, a contrast of 2 points.", "The absorption of a small sphere of it in water has no strong, clear peak between 0.5 and 5 eV, but rises to 67 μm² per μm³ by 5 eV. The sphere's plasmon needs ε₁ near −3.5 and a small ε₂.", "From 2.59 eV to 3.31 eV, ε₁ is negative for one polarisation and positive for another, and that is the widest of several such stretches. But to count as hyperbolic it has to be larger in size than ε₂ in both, and no such range is 0.05 eV wide. Within that stretch it comes nearest at 2.83 eV, where ε is −2.6 + 17i across c and 2.3 + 14i along c."]}, "run_times": {"this_property": ["r²SCAN single point with independent-particle optics (11 atoms, 432 k-points, 149 bands, k·p interpolation between the k-points): 1.9 min on 4 vCPUs (AMD EPYC)."]}}